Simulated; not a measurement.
{"material": "amorphous SiO₂/largely crystalline HfO₂ with an oxide layer of 75% Ca and 25% In", "family": "dipole layers between amorphous silica and largely crystalline hafnia", "design": {"dopant": "In", "codopant": "Ca", "share": 75}, "added_cations_1e14_per_cm2": {"Ca": 5.44, "In": 1.81}, "method": "Learned potentials made this structure. NEP89 quenched the two films, and PET-MAD relaxed them, and then, with every mass set to 25 u, melted the middle of the stack at 5000 K, held it at 3200 K for 4.5 ps, cooled it to 1400 K in 9 ps and then to 100 K, and relaxed it. r²SCAN at 500 eV (PAW, Γ point, dipole correction) then relaxed it for up to 12 steps, towards 0.12 eV/Å. Atoms tagged 0 stayed where the potentials put them, and those tagged 2 moved as one body. The undoped stacks' and crystalline oxides' values were calculated beforehand in the DFT code, with the same PAW files. A threshold shift is the vacuum step of a blank, which is the same stack with a layer of HfO₂, less this stack's.", "check_against_measurements": "This method missed its check: for six elements, differences between mean shifts were 0.32 V off, where 0.25 was allowed and predicting no change gives 0.44. That supports a large change's direction, and not its size. The other quantities are unchecked. No measured shift was compared for Ca. No measured shift was compared for In.", "limits": "There is no silicon channel, gate metal or fixed charge, and the layer was put at the interface by hand. The potentials have no explicit long-range electrostatics. PET-MAD's energies favour large dipoles more than r²SCAN's do, so it probably exaggerates differences between layers. The slab's free faces can set its gap. The melt's height is fixed by an assumed volume for each oxide, which the added thickness mostly repeats.", "note": "This is one small glass. Its step scatters from glass to glass by 0.6 to 1.2 V, depending on the layer, so only the mean of many is a prediction. A state's shares are as the DFT code divides it among the atoms, and another division would give other shares.", "zero_of_the_shifts": "The blank only adds HfO₂ to HfO₂, which should shift nothing, yet its vacuum step lies 0.26 ± 0.05 V from that of the stack with no layer, for an unknown cause. So the zero of these shifts is unsure by about that much, and those from the blank were mostly more negative than the measured ones.", "threshold_shift_of_all_cells_V": {"mean": -0.703, "standard_error": 0.071, "cells": 127, "mean_from_the_stack_with_no_layer": -0.442}, "r2SCAN": {"vacuum_step_hafnia_less_silica_eV": -0.774, "slab_gap_eV": 3.085, "highest_filled_state_shares": {"O": 0.95, "Si": 0.0, "Hf": 0.05, "Ca": 0.0, "In": 0.0}, "lowest_empty_state_shares": {"O": 0.53, "Si": 0.01, "Hf": 0.03, "Ca": 0.07, "In": 0.35}, "threshold_shift_V": -0.916, "largest_force_left_eV_per_angstrom": 0.191, "dopants": {"Ca": {"effective_coordination_number": 3.94, "oxygen_bond_angstrom": 2.282, "share_of_its_oxygens_on_Si": 0.68, "share_of_its_oxygens_on_Hf": 0.32}, "In": {"effective_coordination_number": 4.64, "oxygen_bond_angstrom": 2.11, "share_of_its_oxygens_on_Si": 0.56, "share_of_its_oxygens_on_Hf": 0.44}}, "Si_O_Si_bridges": 42, "oxygens_on_one_Si": 12, "O_O_bonds": 0}, "structure_from_the_learned_potentials": {"cell_angstrom": [10.5, 10.5, 29.0], "elements": "O O O O O O O O O Si O O Si Si O Si Si Si O O O O O O O Si O O O O O Si O O O O O O O O O O Si Si Si O Si O O O Si O O O Si Si O O Si Si Si O Si O Si Si O O Si O Si Si O Hf O O O O O O O Hf Hf O O O Hf Hf O Hf O O O Hf Hf O Hf O O O Hf O O O O O O Hf O O O O Hf O O Hf O Hf Hf O O O O Hf O Hf O O O O O Hf O Hf Hf O Hf Hf O Hf O Hf O O Ca Ca O Ca Ca O In O Ca O O O O In Ca O O", "tags": "10010001001010111010110111011000110111100011001000000010111011111011000022212112122111212112221111111212121121222111112212211211122222122122212211111111111111111", "positions_angstrom": [[3.667, 0.926, 10.572], [7.977, 2.748, 7.036], [0.426, 9.484, 7.618], [2.227, 9.284, 12.404], [2.584, 2.646, 5.908], [4.185, 0.449, 6.369], [9.515, 9.741, 5.431], [1.739, 5.381, 10.139], [2.039, 4.202, 7.934], [7.746, 1.691, 8.231], [10.348, 10.129, 12.473], [6.371, 1.012, 7.774], [2.209, 1.11, 9.716], [0.568, 9.525, 5.992], [2.839, 3.513, 15.344], [5.454, 5.635, 9.739], [1.426, 6.295, 11.432], [9.56, 9.828, 8.406], [6.182, 9.882, 10.491], [1.297, 8.131, 5.494], [8.688, 6.309, 10.122], [1.681, 10.059, 9.853], [8.597, 4.931, 5.794], [8.71, 8.12, 12.066], [7.428, 1.853, 9.836], [4.225, 1.193, 12.122], [0.085, 3.268, 6.406], [5.804, 4.818, 13.919], [5.89, 7.307, 12.924], [8.351, 9.051, 7.65], [9.152, 0.88, 8.236], [5.559, 10.349, 7.027], [1.262, 7.722, 10.682], [0.918, 5.344, 16.116], [2.138, 6.81, 7.67], [1.26, 2.079, 10.512], [9.459, 9.483, 9.984], [4.52, 0.006, 13.233], [2.458, 6.222, 12.646], [9.245, 4.48, 8.378], [2.243, 1.184, 8.06], [7.773, 6.522, 7.745], [8.865, 6.558, 11.677], [2.277, 8.958, 10.797], [9.147, 3.828, 6.87], [1.614, 5.299, 5.611], [6.222, 5.779, 12.696], [8.038, 7.598, 5.409], [1.598, 0.23, 5.658], [6.657, 4.666, 9.005], [1.607, 3.85, 6.416], [4.051, 5.562, 8.928], [10.165, 6.702, 6.774], [6.602, 9.758, 5.888], [6.817, 0.826, 10.937], [1.216, 6.734, 6.335], [1.433, 0.25, 14.384], [7.844, 5.584, 12.434], [5.291, 8.744, 9.746], [2.69, 1.112, 6.491], [1.274, 3.819, 15.502], [10.388, 6.052, 12.097], [9.128, 9.606, 11.55], [5.9, 7.228, 9.734], [0.983, 9.516, 13.504], [8.066, 5.465, 8.926], [5.391, 5.21, 11.323], [8.037, 0.277, 11.897], [8.619, 6.443, 6.372], [5.19, 9.317, 8.259], [2.451, 5.576, 8.682], [8.099, 9.102, 6.038], [5.525, 3.97, 21.774], [4.056, 7.471, 23.161], [2.76, 2.224, 23.536], [6.92, 5.732, 19.965], [5.202, 9.22, 23.587], [9.709, 3.969, 17.922], [0.643, 2.48, 16.184], [8.055, 3.972, 21.584], [6.911, 2.34, 19.796], [6.642, 5.72, 22.065], [1.391, 2.224, 22.062], [1.666, 2.146, 19.906], [9.458, 9.221, 19.79], [9.503, 7.87, 17.59], [1.392, 9.222, 22.059], [0.525, 5.633, 18.191], [10.453, 2.22, 23.588], [3.077, 0.468, 19.401], [6.911, 0.459, 18.052], [2.761, 9.225, 23.534], [2.759, 5.727, 23.535], [4.055, 0.471, 23.164], [8.304, 4.014, 19.417], [4.21, 2.136, 19.532], [3.133, 3.91, 19.498], [4.18, 9.261, 19.551], [3.274, 2.292, 12.784], [4.164, 5.731, 19.842], [5.666, 9.252, 18.074], [2.806, 7.472, 21.577], [1.723, 0.418, 17.868], [5.2, 5.72, 23.587], [6.958, 7.304, 17.911], [8.01, 5.724, 23.541], [1.724, 3.945, 18.113], [5.717, 2.225, 17.983], [0.275, 3.973, 21.775], [9.412, 2.253, 19.725], [0.276, 7.473, 21.774], [10.454, 9.222, 23.587], [9.306, 7.472, 23.167], [0.577, 8.16, 14.247], [1.543, 7.514, 18.024], [5.574, 5.727, 18.426], [4.459, 7.399, 17.895], [0.368, 9.281, 18.331], [4.054, 3.97, 23.165], [8.056, 0.472, 21.582], [6.875, 9.142, 19.835], [8.012, 2.224, 23.542], [8.057, 7.471, 21.583], [0.357, 2.238, 18.241], [1.668, 5.737, 19.909], [6.643, 2.223, 22.067], [1.664, 9.252, 19.928], [6.135, 2.256, 15.994], [7.012, 4.208, 17.819], [2.805, 0.473, 21.578], [5.527, 0.473, 21.775], [9.308, 0.471, 23.165], [0.277, 0.472, 21.771], [1.391, 5.724, 22.061], [3.03, 7.488, 19.435], [5.202, 2.221, 23.591], [6.643, 9.222, 22.064], [8.304, 0.522, 19.471], [5.529, 7.471, 21.774], [9.305, 3.972, 23.168], [8.011, 9.225, 23.54], [8.303, 7.53, 19.464], [2.803, 3.973, 21.58], [10.453, 5.723, 23.589], [3.638, 4.343, 13.443], [7.288, 4.156, 15.522], [0.605, 4.046, 13.989], [2.706, 1.261, 15.884], [0.996, 2.053, 12.68], [3.85, 8.552, 10.554], [0.068, 6.149, 14.359], [5.803, 1.681, 11.864], [4.072, 8.285, 13.231], [9.45, 5.86, 19.518], [8.627, 6.136, 15.136], [6.451, 9.142, 16.001], [9.713, 0.47, 17.944], [7.975, 7.78, 16.095], [6.195, 0.476, 14.728], [4.526, 4.042, 17.944], [4.421, 0.454, 17.555]]}, "structure_after_r2SCAN": {"cell_angstrom": [10.5, 10.5, 29.0], "elements": "O O O O O O O O O Si O O Si Si O Si Si Si O O O O O O O Si O O O O O Si O O O O O O O O O O Si Si Si O Si O O O Si O O O Si Si O O Si Si Si O Si O Si Si O O Si O Si Si O Hf O O O O O O O Hf Hf O O O Hf Hf O Hf O O O Hf Hf O Hf O O O Hf O O O O O O Hf O O O O Hf O O Hf O Hf Hf O O O O Hf O Hf O O O O O Hf O Hf Hf O Hf Hf O Hf O Hf O O Ca Ca O Ca Ca O In O Ca O O O O In Ca O O", "tags": "10010001001010111010110111011000110111100011001000000010111011111011000022212112122111212112221111111212121121222111112212211211122222122122212211111111111111111", "positions_angstrom": [[3.773, 0.989, 10.552], [7.977, 2.748, 7.036], [0.426, 9.484, 7.618], [2.439, 9.21, 12.483], [2.584, 2.646, 5.908], [4.185, 0.449, 6.369], [9.515, 9.741, 5.431], [1.742, 5.41, 10.133], [2.039, 4.202, 7.934], [7.746, 1.691, 8.231], [10.501, 10.181, 12.344], [6.371, 1.012, 7.774], [2.283, 1.148, 9.721], [0.568, 9.525, 5.992], [3.057, 3.737, 15.114], [5.459, 5.668, 9.698], [1.378, 6.364, 11.373], [9.56, 9.828, 8.406], [6.266, 9.893, 10.462], [1.297, 8.131, 5.494], [8.661, 6.376, 10.084], [1.755, 10.124, 9.982], [8.597, 4.931, 5.794], [8.744, 8.197, 12.082], [7.464, 1.879, 9.834], [4.284, 1.296, 12.106], [0.085, 3.268, 6.406], [5.684, 5.315, 13.907], [5.808, 7.622, 12.575], [8.351, 9.051, 7.65], [9.152, 0.88, 8.236], [5.559, 10.349, 7.027], [1.306, 7.806, 10.664], [1.177, 5.554, 15.797], [2.138, 6.81, 7.67], [1.365, 2.192, 10.442], [9.475, 9.483, 9.971], [4.545, 0.234, 13.344], [2.281, 6.312, 12.684], [9.245, 4.48, 8.378], [2.243, 1.184, 8.06], [7.773, 6.522, 7.745], [8.82, 6.644, 11.639], [2.401, 8.973, 10.856], [9.147, 3.828, 6.87], [1.614, 5.299, 5.611], [6.126, 6.08, 12.571], [8.038, 7.598, 5.409], [1.598, 0.23, 5.658], [6.657, 4.666, 9.005], [1.607, 3.85, 6.416], [4.051, 5.562, 8.928], [10.165, 6.702, 6.774], [6.602, 9.758, 5.888], [6.883, 0.825, 10.922], [1.216, 6.734, 6.335], [1.555, 0.451, 14.2], [7.726, 5.723, 12.364], [5.351, 8.744, 9.741], [2.69, 1.112, 6.491], [1.486, 4.008, 15.221], [10.33, 6.105, 11.967], [9.215, 9.653, 11.537], [5.959, 7.231, 9.668], [1.129, 9.644, 13.434], [8.066, 5.465, 8.926], [5.322, 5.3, 11.295], [8.109, 0.317, 11.91], [8.619, 6.443, 6.372], [5.19, 9.317, 8.259], [2.451, 5.576, 8.682], [8.099, 9.102, 6.038], [5.759, 4.244, 21.32], [4.289, 7.744, 22.707], [2.994, 2.498, 23.082], [7.132, 6.005, 19.498], [5.436, 9.494, 23.133], [9.94, 4.225, 17.525], [0.827, 2.664, 15.826], [8.289, 4.246, 21.13], [7.13, 2.584, 19.318], [6.876, 5.994, 21.611], [1.625, 2.497, 21.607], [1.912, 2.39, 19.478], [9.695, 9.486, 19.36], [9.672, 8.173, 17.156], [1.626, 9.496, 21.605], [0.741, 5.883, 17.815], [10.687, 2.494, 23.134], [3.3, 0.726, 18.962], [7.152, 0.695, 17.522], [2.994, 9.499, 23.08], [2.993, 6.0, 23.081], [4.289, 0.744, 22.71], [8.52, 4.28, 18.973], [4.444, 2.39, 19.06], [3.379, 4.171, 19.054], [4.42, 9.512, 19.096], [3.338, 2.434, 12.681], [4.393, 6.025, 19.364], [5.869, 9.518, 17.627], [3.039, 7.746, 21.123], [1.954, 0.668, 17.441], [5.434, 5.994, 23.133], [7.149, 7.608, 17.468], [8.244, 5.997, 23.086], [1.94, 4.181, 17.719], [5.949, 2.501, 17.531], [0.509, 4.247, 21.321], [9.617, 2.502, 19.304], [0.51, 7.746, 21.32], [10.688, 9.496, 23.133], [9.54, 7.746, 22.713], [0.579, 8.408, 14.276], [1.739, 7.768, 17.579], [5.786, 6.005, 17.953], [4.633, 7.674, 17.375], [0.582, 9.55, 17.882], [4.288, 4.243, 22.711], [8.289, 0.746, 21.128], [7.103, 9.437, 19.373], [8.245, 2.498, 23.088], [8.291, 7.745, 21.128], [0.578, 2.472, 17.852], [1.912, 6.009, 19.472], [6.876, 2.496, 21.613], [1.901, 9.512, 19.471], [6.367, 2.546, 15.54], [7.232, 4.467, 17.374], [3.039, 0.746, 21.124], [5.761, 0.746, 21.321], [9.542, 0.744, 22.711], [0.51, 0.746, 21.317], [1.624, 5.997, 21.607], [3.242, 7.761, 18.973], [5.436, 2.495, 23.137], [6.877, 9.495, 21.61], [8.512, 0.772, 19.008], [5.763, 7.745, 21.32], [9.539, 4.245, 22.714], [8.245, 9.498, 23.086], [8.517, 7.812, 19.02], [3.036, 4.246, 21.126], [10.686, 5.996, 23.135], [3.672, 4.533, 13.184], [7.451, 4.468, 15.096], [0.801, 4.189, 13.724], [3.058, 1.484, 15.438], [1.041, 2.193, 12.59], [3.902, 8.555, 10.446], [0.318, 6.355, 14.116], [5.902, 1.694, 11.878], [4.415, 8.584, 13.85], [9.659, 6.143, 19.091], [8.833, 6.343, 14.794], [6.495, 9.262, 15.448], [9.92, 0.727, 17.504], [8.183, 8.036, 15.657], [6.565, 0.751, 14.359], [4.754, 4.305, 17.503], [4.65, 0.704, 17.101]]}, "run_times": ["melt and quench of 2 cells with the learned potential PET-MAD, 64 runs (161 atoms): 2,178 to 7,550 s each on 4 vCPUs (AMD EPYC, Intel Xeon).", "r²SCAN relaxation, 127 runs (161 atoms): 115 to 838 s each on 16 vCPUs (AMD EPYC, Intel Xeon).", "HSE06 single point, 4 runs (161 atoms): 594 to 730 s each on 16 vCPUs (AMD EPYC)."]}